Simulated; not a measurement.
{"formula": "Ba3GaAs3", "space_group": "Pnma", "property": "band gap", "method": {"name": "HSE06, without phonons or spin–orbit coupling, but for the values that name the coupling", "program": "dft", "known_error": "In our tests on 27 semiconductors to which it gave under 1 eV, HSE06 missed the measured gap by 0.2 eV on average."}, "notes": ["In our tests on 16 gaps under 4 eV, HSE06 with the coupling was 0.2 eV narrower than measured on average, and it can be 1 eV narrower in an ionic crystal.", "The remaining notes are on the crystal's structure and ground state.", "A crystal with this formula and space group has been made, but this one began from another, predicted structure, and needn't have the same arrangement of atoms."], "caution": "The crystal's structure or ground state is in some doubt; see the notes after the results.", "values": {"band_gap_eV": 0.86, "gap_type": "direct", "valence_top_at": "Γ", "conduction_bottom_at": "Γ", "least_direct_gap_eV": 0.86, "band_gap_with_spin_orbit_eV": 0.8}, "structure": {"cell": {"a": 13.884, "b": 4.557, "c": 14.106}, "sites": [["Ba", "4c", 0.0847, 0.25, 0.1073], ["Ba", "4c", 0.2794, 0.25, 0.3001], ["Ba", "4c", 0.3703, 0.25, 0.9963], ["Ga", "4c", 0.0605, 0.25, 0.7053], ["As", "4c", 0.0339, 0.25, 0.3428], ["As", "4c", 0.0828, 0.25, 0.8805], ["As", "4c", 0.2262, 0.25, 0.6274]], "relaxed_in": "r²SCAN+rVV10", "starting_structure": "a guess, made by putting other elements into another crystal's structure, and relaxing or resizing it with learned potentials"}, "ground_state": {"method": "r²SCAN+rVV10", "program": "dft", "energy_above_hull_meV_per_atom": 42, "band_gap_eV": 0.58, "magnetic_order": "none"}, "notes_on_the_results": {"notes": ["The gap with spin–orbit coupling is HSE06's, less the 0.06 eV that the coupling takes from the gap in r²SCAN on this structure.", "The remaining notes are on the crystal's structure and ground state.", "The crystal lies 42 meV per atom above another structure of this formula, a measured one (COD 1540503) in space group Pnma too but with its atoms arranged differently."]}, "run_times": {"this_property": ["HSE06 single point with band energies (28 atoms, 6 k-points, bands at 5 k-points): 22 s on 32 vCPUs (AMD EPYC).", "r²SCAN single point (28 atoms, 12 k-points): 14 s on 4 vCPUs (AMD EPYC).", "r²SCAN single point (28 atoms, 60 k-points): 21 s on 16 vCPUs (Intel Xeon).", "r²SCAN single point with band energies, 2 runs (28 atoms, 32 k-points): 9 s (bands at 4 k-points) and 56 s (bands at 62 k-points) on 16 vCPUs.", "r²SCAN+SOC single point with band energies (28 atoms, 20 k-points, with a search for the band edges over many further k-points): 28 s on 16 vCPUs (AMD EPYC).", "Together these used 43 vCPU-minutes.", "Of these, the runs added for a study of the band edges with spin–orbit coupling (methods run: r²SCAN, r²SCAN+SOC) used 31 vCPU-minutes.", "A calculation may also rest on runs that weren't added for it."]}}